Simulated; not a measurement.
{"formula": "ScMg2HfPd4", "space_group": "R-3m", "property": "plasma frequency and Fermi velocity", "method": {"name": "r²SCAN", "program": "The DFT code and BoltzTraP2 26.3.1", "known_error": "In our tests on 28 metals, its plasma frequencies missed the measured ones by 13% in the median and were mostly too high, most of all in the magnets Fe and FeSn, at 1.7 and 2.6 times the measured."}, "notes": ["BoltzTraP2 interpolated the bands from 396 irreducible k-points. The sums over the Fermi surface are at 300 K, without spin–orbit coupling. The plasma frequency is Drude's, unscreened. All electrons are taken to have one mean free path λ, which isn't calculated. Correlations that make electrons heavier are left out."], "structure": {"cell": {"a": 4.58, "c": 22.39}, "sites": [["Sc", "3a", 0, 0, 0], ["Mg", "6c", 0, 0, 0.2511], ["Hf", "3b", 0, 0, 0.5], ["Pd", "6c", 0, 0, 0.1271], ["Pd", "6c", 0, 0, 0.3766]], "relaxed_in": "r²SCAN", "starting_structure": "a calculated one from the Alexandria database"}, "values": {"plasma_frequency_eV": 5.99, "rms_fermi_velocity_1e5_m_per_s": 6.4, "resistivity_times_mean_free_path_1e-16_ohm_m2": 9.2, "lowest_plasma_frequency_eV": 5.97, "highest_plasma_frequency_eV": 6.03, "resistivity_times_mean_free_path_along_best_axis_1e-16_ohm_m2": 9.08, "resistivity_times_mean_free_path_along_worst_axis_1e-16_ohm_m2": 9.26}, "ground_state": {"method": "r²SCAN", "program": "dft", "energy_above_hull_meV_per_atom": 0, "magnetic_order": "none"}, "notes_on_the_results": {"notes": ["The plasma frequency is 5.97 eV in the ab plane and 6.03 along c, with a root mean square of 5.99. On their own k-mesh, these sums have 0.57 states per eV and atom at the Fermi level.", "The resistivity times λ is 9.26 × 10⁻¹⁶ Ω m² in the ab plane and 9.08 along c, with a harmonic mean of 9.20."]}, "run_times": {"this_property": ["r²SCAN single point with band energies, 2 runs (8 atoms, 392 k-points): 19 s (bands at 58 k-points) and 27 s (bands at 144 k-points) on 4 vCPUs (AMD EPYC).", "r²SCAN single point with band energies, 3 runs (8 atoms, 392 k-points): from 14 s (bands at 396 k-points) to 18 s (bands at 320 k-points) on 16 vCPUs (AMD EPYC), summing to 48 s.", "BoltzTraP2, band interpolation and Boltzmann transport, 3 runs (8 atoms): from 6 s (4 bands, 58 irreducible k-points) to 7 s (5 bands, 396 irreducible k-points) on 4 vCPUs (AMD EPYC), summing to 20 s.", "Together these used 17 vCPU-minutes."]}}